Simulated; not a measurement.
{"formula": "BaSc(AsO4)2", "space_group": "C2/m", "property": "magnetocrystalline anisotropy and orbital moments", "method": {"name": "r²SCAN with spin–orbit coupling, by second variation with a local stand-in for r²SCAN's exchange–correlation kernel in the spins' response", "program": "dft", "known_error": "On 20 ferromagnetic metals in our tests, given their measured structures and orders, it had the measured easy direction for 15 and the anisotropy constant within a factor of two for 10, but another order can reverse its sign."}, "notes": ["These values belong to the calculated collinear order, which may well not be the real one, and another order would have others.", "The finest k-mesh has 1,920 points, with 109 empty bands and a smearing of 0.1 eV.", "An element's sites are numbered as they come in the structure.", "The remaining notes are on the crystal's structure and ground state.", "r²SCAN can give a metal moments that are too large, or that the real one lacks, and can choose the wrong order."], "caution": "The crystal's structure or ground state is in some doubt; see the notes after the results.", "values": {"anisotropy_constant_MJ_per_m3": null}, "structure": {"cell": {"a": 8.452, "b": 5.559, "c": 7.955, "beta": 93.81}, "sites": [["Ba", "2a", 0, 0, 0], ["Sc", "2c", 0, 0, 0.5], ["As", "4i", 0.3795, 0, 0.713], ["O", "4i", 0.247, 0, 0.5413], ["O", "4i", 0.3067, 0, 0.9028], ["O", "8j", 0.0096, 0.2498, 0.3043]], "relaxed_in": "r²SCAN", "starting_structure": "a calculated one from the Alexandria database"}, "ground_state": {"method": "r²SCAN", "program": "dft", "energy_above_hull_meV_per_atom": 117, "magnetic_order": "ferromagnetic", "kind_of_order_is_decided_in_this_method": false}, "notes_on_the_results": {"notes": ["None of the figures below is given as a value, since it is an oxide or a halide that comes out as a metal, which is often false and then spoils the anisotropy.", "Spin–orbit coupling is added to the collinear state by second variation. In r²SCAN the spin moments within atomic spheres are O1 0.26, O2 0.07, O3 0.05 μB. The net spin moment gives μ₀M = 0.06 T.", "The easiest direction comes out as b. Spins along [1 0 0.02] cost 0.0038 meV per magnetic atom more, and along [0.05 0 1], the hardest, 0.0052. The barrier between the first two is K = 0.0065 MJ/m³, to within about 0.0004 from the k-points and their smearing.", "Orbital moments within atomic spheres, in second variation, with the spins along b and then along [1 0 0.02], and positive where parallel to the atom's spin: O1 0.000 and 0.002 μB.", "The remaining notes are on the crystal's structure and ground state.", "The magnetic order is undecided, since the lowest states are too close to rank with confidence.", "The ground state's Fermi level lies about 0.5 eV below a gap of about 4.4 eV, with 1 hole between them for every 12 atoms. The crystal's carriers and moments are those of holes in its anions' p bands. A functional without exact exchange spreads such holes too far, and so can a hybrid on the same symmetric structure. A real crystal would probably trap them, on single anions or in bonds between two, and not be a magnetic metal."]}, "run_times": {"this_property": ["r²SCAN single point with force-theorem magnetic anisotropy, 2 runs (12 atoms, 240 k-points, spin-polarised): 54 s and 3.1 min (1,920-point k-mesh for the non-self-consistent bands) on 16 vCPUs (AMD EPYC).", "pymatgen, Ewald sums of magnetic dipoles: 1 s on 4 vCPUs (AMD EPYC).", "Together these used 64 vCPU-minutes."]}}